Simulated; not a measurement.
{"formula": "La4GaC", "space_group": "Cmc2_1", "property": "electric field gradients and quadrupole couplings", "method": {"name": "r²SCAN", "program": "dft", "known_error": "In our tests on 74 crystals, none a known magnet or with a U, 83 quadrupole couplings lay typically 10% from the measured ones, but small ones can be far off, and in four salts with nearly degenerate d orbitals Fe's Mössbauer splittings were mostly 1.6 to 3 times too large."}, "notes": ["The gradients are for atoms at rest. Vzz is the tensor's principal value of largest size. A coupling is the size of eQVzz/h, for the isotope's tabulated quadrupole moment Q (Stone, IAEA, INDC(NDS)-0833, 2021). A site's number counts its element's sites in the structure's order.", "The gradients are those of the magnetic state, whose order, uneven filling of the orbitals or slight distortion can give a site a gradient or an asymmetry that the structure's symmetry forbids. Where it makes a site's atoms differ, the largest is given. An NQR line leaves out the hyperfine field of that order, which would split it."], "caution": "Some of these results are doubtful; see the notes after them.", "values": {"sites": {"La1": {"Vzz_1e21_V_per_m2": -16.3, "asymmetry": 0.16, "isotope": "139La", "quadrupole_coupling_size_MHz": 81.1, "highest_NQR_line_MHz": 17.3}, "La2": {"Vzz_1e21_V_per_m2": -12.0, "asymmetry": 0.11, "isotope": "139La", "quadrupole_coupling_size_MHz": 59.6, "highest_NQR_line_MHz": 12.8}, "La3": {"Vzz_1e21_V_per_m2": -14.9, "asymmetry": 0.78, "isotope": "139La", "quadrupole_coupling_size_MHz": 74.1, "highest_NQR_line_MHz": 14.8}, "La4": {"Vzz_1e21_V_per_m2": -24.4, "asymmetry": 0.61, "isotope": "139La", "quadrupole_coupling_size_MHz": 121, "highest_NQR_line_MHz": 25.0}, "Ga": {"Vzz_1e21_V_per_m2": 4.01, "asymmetry": 0.59, "Vzz_axis": "at 65° to its shortest bond (to La)", "isotope": "69Ga", "quadrupole_coupling_size_MHz": 16.6, "highest_NQR_line_MHz": 8.75}, "C": {"Vzz_1e21_V_per_m2": -0.37, "asymmetry": 0.62}}}, "structure": {"cell": {"a": 5.242, "b": 18.793, "c": 6.954}, "sites": [["La", "4a", 0, 0.0366, 0], ["La", "4a", 0, 0.1783, 0.3695], ["La", "4a", 0, 0.1937, 0.8633], ["La", "4a", 0, 0.4237, 0.1087], ["Ga", "4a", 0, 0.3656, 0.6081], ["C", "4a", 0, 0.0903, 0.6387]], "relaxed_in": "r²SCAN", "starting_structure": "a calculated one from the Alexandria database"}, "ground_state": {"method": "r²SCAN", "program": "dft", "energy_above_hull_meV_per_atom": 70, "magnetic_order": "ferromagnetic", "kind_of_order_is_decided_in_this_method": false}, "notes_on_the_results": {"notes": ["By Löwdin's projections, Ga's p orbital along the axis of Vzz holds 0.80 electrons, and the two across it 0.80 each on average. These counts move charge from anions to cations, so they compare only between sites with like neighbours, and to about 0.03 electron. In our tests an imbalance of under 0.2 electron followed the gradient poorly.", "At La1, La2, La3, La4 and C, a coarser mesh of k-points may change the gradient by up to a quarter, or by 0.04 × 10²¹ V/m² where it is small.", "The remaining notes are on the crystal's structure and ground state.", "The magnetic order is undecided, since no order with opposed spins was tried. DFT often gives a metal weak moments that the real one lacks, so this one's may not be real."]}, "run_times": {"this_property": ["r²SCAN single point with electric field gradients, 2 runs (12 atoms, spin-polarised): 69 s (288 k-points) and 3.3 min (576 k-points) on 16 vCPUs.", "r²SCAN single point (12 atoms, 288 k-points, spin-polarised): 87 s on 16 vCPUs (AMD EPYC).", "Together these used 94 vCPU-minutes."]}}